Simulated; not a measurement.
{"formula": "Ba6Pd2Pt", "space_group": "Pnnm", "property": "relaxed structure and formation energy", "method": {"name": "r²SCAN", "program": "our DFT code", "known_error": "On alloys and other crystals with few anions or none in our tests, it missed measured formation enthalpies by 0.05 eV per atom and volumes by 1.5% on average. Its competing phases and elements may have used any of our builds. Put on one zero, their energies agreed within 0.13 meV per atom in nine of ten, but about one magnetic run in fifty ended in another state."}, "notes": ["A learned potential took the relaxation's first steps, and DFT finished it. No distortion of lower symmetry was looked for, except any that an order of spins or orbitals brings, so the crystal may be unstable against one.", "The values with spin–orbit coupling rest on a further run, with no atom moved. All the others leave it out. In our tests on six compounds, our DFT code and VASP differed by 0.01 eV per atom on average in the coupling's effect on the formation energy.", "The hull is built from a list of measured and predicted phases of these elements, in the same method. Most of those were relaxed by a learned potential and then loosely by DFT, which in a few left the potential's cell as it was.", "In our tests the cohesive energies of 22 transition metals missed by 0.4 eV per atom on average, and a compound carries its elements' errors in proportion.", "The states at the Fermi level are averaged over about 0.1 eV.", "A label such as Ba1 counts that element's sites, in the structure's order.", "The formation energy is relative to bcc Ba, fcc Pd (ferromagnetic in r²SCAN, unlike the real metal; the moments lower that metal by about 10 meV per Pd atom) and fcc Pt.", "Our list of phases has no other structure of this formula, so none was compared."], "structure": {"cell": {"a": 7.557, "b": 7.941, "c": 13.466}, "sites": [["Ba", "4g", 0.2181, 0.1702, 0], ["Ba", "8h", 0.2399, 0.6676, 0.1649], ["Pd", "4e", 0, 0, 0.1767], ["Pt", "2c", 0, 0.5, 0]], "relaxed_in": "r²SCAN", "before_relaxation": {"source": "a calculated one from the Alexandria database", "space_group": "Pnnm", "cell": {"a": 7.536, "b": 8.01, "c": 13.623}, "sites": [["Ba", "4g", 0.2232, 0.1695, 0], ["Ba", "8h", 0.2411, 0.6675, 0.1646], ["Pd", "4e", 0, 0, 0.1753], ["Pt", "2c", 0, 0.5, 0]]}}, "values": {"formation_energy_eV_per_atom": -0.538, "energy_above_hull_meV_per_atom": 5, "cohesive_energy_eV_per_atom": 3.44, "band_gap_eV": 0.0, "states_at_fermi_level_per_eV_per_atom": 0.42, "unenhanced_sommerfeld_coefficient_mJ_per_K2_per_mol_of_atoms": 0.98, "density_g_per_cm3": 5.06, "volume_Å3_per_atom": 44.89, "magnetic_order": "none", "formation_energy_with_spin_orbit_eV_per_atom": -0.519, "band_gap_with_spin_orbit_eV": 0.0, "states_at_fermi_level_with_spin_orbit_per_eV_per_atom": 0.42, "dimensions_of_bonding": 3, "is_polar": false, "nearest_neighbours_Å": {"Ba–Pt": 3.09, "Ba–Pd": 3.19}, "neighbours": {"Ba1": "1 Pt at 3.09 Å and 2 Pd at 3.19 Å", "Ba2": "1 Pt at 3.16 Å and 2 Pd at 3.19 and 3.21 Å", "Pd": "6 Ba (4 at 3.19 and 2 at 3.21 Å) [octahedron, angles 84 to 96°]", "Pt": "6 Ba (2 at 3.09 and 4 at 3.16 Å) [octahedron]"}, "lowest_mixture_of_other_formulas": [{"formula": "Ba2Pd", "space_group": "R3m", "share_of_atoms": 0.667, "formation_energy_eV_per_atom": -0.452, "structure_is_from": "OQMD"}, {"formula": "Ba2Pt", "space_group": "R-3m", "share_of_atoms": 0.333, "formation_energy_eV_per_atom": -0.723, "structure_is_from": "Alexandria"}], "energy_above_that_mixture_meV_per_atom": 5}, "notes_on_the_results": {"notes": ["The relaxed crystal is itself among the listed phases, one from Alexandria.", "No lower state came from starting with parallel spins."]}, "run_times": {"relaxation_and_ground_state": ["The learned potential PET-MAD, first guess at the structure, which DFT may not use (18 atoms): 13 s on 4 vCPUs (AMD EPYC).", "Our DFT code, r²SCAN single point, 2 runs (18 atoms): 19 s (48 k-points, light settings) and 46 s (18 k-points, spin-polarised) on 4 vCPUs (AMD EPYC).", "Our DFT code, r²SCAN single point, 2 runs (18 atoms, 48 k-points, spin-polarised, light settings): 22 to 23 s each on 16 vCPUs (AMD EPYC).", "Our DFT code, r²SCAN relaxation, 2 runs (18 atoms): 22 s (75 k-points, 5 steps) and 41 s (120 k-points, 2 steps) on 16 vCPUs.", "Our DFT code, r²SCAN single point with band energies (18 atoms, 72 k-points, bands at 87 k-points): 45 s on 16 vCPUs (AMD EPYC).", "Our DFT code, r²SCAN single point with density of states (18 atoms, 24 k-points, 192-point k-mesh for the density of states): 22 s on 16 vCPUs (AMD EPYC).", "Our DFT code, r²SCAN+SOC single point with density of states (18 atoms, 24 k-points, 192-point k-mesh for the density of states): 69 s on 16 vCPUs (AMD EPYC).", "Together these used 70 vCPU-minutes."]}}